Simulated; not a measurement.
{"formula": "MnHfSnO6", "space_group": "P4_2nm", "property": "magnetocrystalline anisotropy and orbital moments", "method": {"name": "r²SCAN with spin–orbit coupling, in the projected form, by second variation, without the spins' canting", "program": "dft", "known_error": "On insulators with first-row d³ or high-spin d⁵ ions in our tests, it missed the measured anisotropy by up to 0.35 meV per magnetic atom. On eight of those in the DFT code, second variation missed by up to 0.13 meV, which was half of that crystal's measured value, and gave the wrong sign for one with a tiny anisotropy. r²SCAN has no unique form for spins that can tilt. On 60 random magnets with small cells, in the DFT code but with older PAW data and coarser k-meshes, the spin–orbit part in its multicollinear form, which we trust less, differed from the projected form's by a median of 21%, and had the other sign for 6."}, "notes": ["Spin–orbit coupling is added to the collinear state by second variation. In r²SCAN the spin moments within atomic spheres are Mn ±2.54 μB. This calculation leaves out the U, so its moments and gap differ from the ground state's. Without spin–orbit coupling, and on a rough k-mesh, the gap is about 1.8 eV.", "With so heavy an element, second variation can be a third off a self-consistent result.", "The anisotropy is for 0 K, and includes the dipolar energy. We haven't tested the orbital moments against measurements.", "The remaining notes are on the crystal's structure and ground state.", "In our tests on oxides, the gap in r²SCAN with a U missed measured ones by 0.5 eV on average, and was about as often too wide as too narrow.", "r²SCAN+U can choose the wrong magnetic order, or give one to a crystal that really has none."], "caution": "Some of these results are doubtful; see the notes after them.", "values": {"anisotropy_constant_MJ_per_m3": -0.18, "anisotropy_energy_meV_per_magnetic_atom": -0.11, "easy_plane_at_right_angles_to": "c", "direction_is_clear_of_the_known_error": false, "orbital_moments_μB": {"spins along c": {"Mn": -0.016}, "spins along a": {"Mn": -0.021}}}, "structure": {"cell": {"a": 4.677, "c": 9.297}, "sites": [["Mn", "2a", 0, 0, 0], ["Hf", "2a", 0, 0, 0.3328], ["Sn", "2a", 0, 0, 0.6656], ["O", "4c", 0.1894, 0.1894, 0.1562], ["O", "4c", 0.1868, 0.1868, 0.8428], ["O", "4c", 0.2096, 0.2096, 0.4996]], "relaxed_in": "r²SCAN+U (U = 1.7 eV on Mn)", "starting_structure": "a calculated one from the Alexandria database"}, "ground_state": {"method": "r²SCAN+U", "program": "dft", "energy_above_hull_meV_per_atom": 72, "magnetic_order": "antiferromagnetic"}, "notes_on_the_results": {"notes": ["In the calculated order, spins are opposed in all of the Mn–Mn pairs at 4.68 Å and in half at 5.70 Å. The real crystal's pattern can be another.", "The spins come out lying in the plane at right angles to c. Along c they cost 0.112 meV per magnetic atom more, so K = −0.176 MJ/m³. In our tests on insulators semilocal functionals have missed by as much as this K, so which direction is easiest is in some doubt.", "In meV per magnetic atom, the energy along a less that along c is made of −0.122 from spin–orbit coupling in second variation and +0.011 from the dipolar fields between the atoms (without a sample's shape). Half the change in each element's spin–orbit energy is Mn −0.083, Hf −0.027, Sn −0.006, O −0.004. That splits what two elements cause together equally between them, and would add up to the first part if second order were exact.", "Orbital moments are means over a site's atoms, projected on orthogonalised (Löwdin) atomic orbitals, in second variation, and positive where parallel to the atom's spin.", "The dipolar part is summed over the spin density of the run without spin–orbit coupling. It leaves out each atom's field on itself, taking an atom to be all the points that lie nearest to it. With touching spheres as the atoms, it would be +0.006 meV per magnetic atom, in place of +0.011.", "In its projected form, r²SCAN sees the spin density only along the direction that is being tested, so a tilt of the spins away from that direction has no exchange field. Symmetry lets the spins cant when they lie along some of these directions. The projected form leaves out the energy of that canting, which can exceed the whole anisotropy, and reverse its sign. Second variation in the multicollinear form, which includes canting but can also give an ion a false anisotropy, above all one of spin ½, would make the whole energy along a less that along c −0.083 meV per magnetic atom, in place of −0.112.", "The finest k-mesh has 256 points, with a smearing of 0.05 eV. The directions are compared by their free energies at that smearing. The PAW data and the cutoff, of 594 eV, are the defaults of the DFT code."]}, "run_times": {"this_property": ["r²SCAN single point (36 atoms, 32 k-points, spin-polarised): 41 s on 8 vCPUs (Intel Xeon).", "NumPy and SciPy, dipolar sum over the spin density: 31 s on 8 vCPUs (Intel Xeon).", "r²SCAN single point with force-theorem magnetic anisotropy, continued from the converged state, 3 runs (36 atoms, 32 k-points, spin-polarised): from 2.2 min to 9.2 min (256-point k-mesh for the non-self-consistent bands) on 8 vCPUs (Intel Xeon), summing to 19 min.", "Together these used 2.7 vCPU-hours."]}}